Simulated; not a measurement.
{"formula": "CuScOSe", "space_group": "P4/nmm", "property": "band gap under pressure", "method": {"name": "r²SCAN, from cells of slightly less and more volume with the shape and atoms relaxed, at 0 K", "program": "dft", "known_error": "In our tests of r²SCAN on nine mostly stiff crystals without moments, the gap's dE/d ln V was on average 1.0 eV from the measured one and its dE/dP 7 meV per GPa, though a soft crystal's error per GPa can be many times that."}, "notes": ["The remaining notes are on the crystal's structure and ground state.", "r²SCAN puts Cu's and Ag's filled d levels too high, so such a compound's gap is typically 0.6 to 1.1 eV too narrow, and can close."], "values": {"gap_slope_with_pressure_meV_per_GPa": 30.0, "gap_slope_with_log_volume_eV": -2.98, "least_direct_gap_slope_with_log_volume_eV": -4.69, "hydrostatic_bulk_modulus_GPa": 99.1}, "structure": {"origin_choice": 2, "cell": {"a": 3.68, "c": 8.712}, "sites": [["Cu", "2a", 0.75, 0.25, 0], ["Sc", "2c", 0.25, 0.25, 0.3852], ["O", "2b", 0.75, 0.25, 0.5], ["Se", "2c", 0.25, 0.25, 0.8054]], "relaxed_in": "r²SCAN", "starting_structure": "a calculated one from the Open Quantum Materials Database"}, "ground_state": {"method": "r²SCAN", "program": "dft", "energy_above_hull_meV_per_atom": 61, "band_gap_eV": 1.51, "magnetic_order": "none"}, "notes_on_the_results": {"notes": ["With 2% less and more volume (steps of 0.02 in ln V), and the shape and atoms relaxed, the pressure changes by +2.07 and −1.89 GPa, which is a bulk modulus of 99.1 GPa. Each 1% of volume changes a by 0.27% and c by 0.45%.", "The r²SCAN gap changes by +57 meV when squeezed and by −62 meV when stretched, so dE/d ln V is −2.98 eV and dE/dP is 30.0 meV per GPa.", "The least direct gap changes by +93 meV when squeezed and by −95 meV when stretched, so its dE/d ln V is −4.69 eV and its dE/dP is 47.3 meV per GPa."]}, "run_times": {"this_property": ["r²SCAN relaxation in a fixed cell, 5 runs (8 atoms, 294 k-points): from 8 s (1 step) to 22 s (4 steps) on 4 vCPUs (AMD EPYC), summing to 76 s.", "r²SCAN single point with band energies, 3 runs (8 atoms): from 7 s to 8 s (both of those: 72 k-points, bands at 28 k-points) on 4 vCPUs (AMD EPYC), summing to 23 s.", "Together these used 6.6 vCPU-minutes."]}}